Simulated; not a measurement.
{"formula": "Zr2FePdCu2In2", "space_group": "P-4m2", "property": "plasma frequency and Fermi velocity", "method": {"name": "r²SCAN", "program": "The DFT code and BoltzTraP2 26.3.1", "known_error": "In our tests on 28 metals, its plasma frequencies missed the measured ones by 13% in the median and were mostly too high, most of all in the magnets Fe and FeSn, at 1.7 and 2.6 times the measured."}, "notes": ["BoltzTraP2 interpolated the bands from 84 irreducible k-points. The sums over the Fermi surface are at 300 K, without spin–orbit coupling. The plasma frequency is Drude's, unscreened. All electrons are taken to have one mean free path λ, which isn't calculated. Correlations that make electrons heavier are left out.", "These are the figures of the magnetic order that is given, and can change much with that order.", "The remaining notes are on the crystal's structure and ground state.", "r²SCAN puts the magnetic metals Cr, Fe and Co too low in energy beside many of their compounds, so one that has been made can seem unstable, most of all where that element is among its competing phases.", "r²SCAN can give a metal moments that are too large, or that the real one lacks, and can choose the wrong order."], "values": {"plasma_frequency_eV": 3.19, "rms_fermi_velocity_1e5_m_per_s": 3.69, "resistivity_times_mean_free_path_1e-16_ohm_m2": 18.6, "lowest_plasma_frequency_eV": 3.16, "highest_plasma_frequency_eV": 3.21, "resistivity_times_mean_free_path_along_best_axis_1e-16_ohm_m2": 18.5, "resistivity_times_mean_free_path_along_worst_axis_1e-16_ohm_m2": 18.9}, "structure": {"cell": {"a": 4.547, "c": 6.476}, "sites": [["Zr", "2g", 0, 0.5, 0.2474], ["Fe", "1a", 0, 0, 0], ["Pd", "1c", 0.5, 0.5, 0.5], ["Cu", "1b", 0.5, 0.5, 0], ["Cu", "1d", 0, 0, 0.5], ["In", "2g", 0, 0.5, 0.7592]], "relaxed_in": "r²SCAN", "starting_structure": "a calculated one from the Open Quantum Materials Database"}, "ground_state": {"method": "r²SCAN", "program": "dft", "energy_above_hull_meV_per_atom": 54, "magnetic_order": "antiferromagnetic"}, "notes_on_the_results": {"notes": ["The plasma frequency is 3.21 eV in the ab plane and 3.16 along c, with a root mean square of 3.19. On their own k-mesh, these sums have 0.48 states per eV and atom at the Fermi level.", "The resistivity times λ is 18.5 × 10⁻¹⁶ Ω m² in the ab plane and 18.9 along c, with a harmonic mean of 18.6."]}, "run_times": {"this_property": ["r²SCAN single point with band energies, 3 runs (16 atoms, 320 k-points, spin-polarised): from 29 s (bands at 36 k-points) to 2.7 min (bands at 320 k-points) on 16 vCPUs, summing to 4.3 min.", "BoltzTraP2, band interpolation and Boltzmann transport, 2 runs (16 atoms, 18 bands): 5 s (36 irreducible k-points) and 6 s (84 irreducible k-points) on 4 vCPUs (Intel Xeon).", "Together these used 70 vCPU-minutes."]}}